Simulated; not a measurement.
{"formula": "Y3Cu4Si4", "space_group": "Immm", "property": "electric field gradients and quadrupole couplings", "method": {"name": "r²SCAN", "program": "dft", "known_error": "In our tests on 74 crystals, 83 quadrupole couplings of various elements lay typically 10% from the measured ones, and within 25% four times in five, though small ones can be far off."}, "notes": ["The gradients are for atoms at rest. Vzz is the tensor's principal value of largest size. A coupling is the size of eQVzz/h, for the isotope's tabulated quadrupole moment Q (Stone, IAEA, INDC(NDS)-0833, 2021). A site's number counts its element's sites in the structure's order.", "The remaining notes are on the crystal's structure and ground state.", "A crystal with this formula and space group has been made, but this one began from another, predicted structure, and needn't have the same arrangement of atoms."], "caution": "Some of these results are doubtful; see the notes after them.", "values": {"sites": {"Y1": {"Vzz_1e21_V_per_m2": 1.49, "asymmetry": 0.2}, "Y2": {"Vzz_1e21_V_per_m2": 1.93, "asymmetry": 0.27}, "Cu1": {"Vzz_1e21_V_per_m2": -1.0, "asymmetry": 0.24, "Vzz_axis": "along c", "isotope": "63Cu", "quadrupole_coupling_size_MHz": 5.3, "highest_NQR_line_MHz": 2.68}, "Cu2": {"Vzz_1e21_V_per_m2": 3.8, "asymmetry": 0.07, "Vzz_axis": "along b", "isotope": "63Cu", "quadrupole_coupling_size_MHz": 20.2, "highest_NQR_line_MHz": 10.1}, "Si1": {"Vzz_1e21_V_per_m2": -2.04, "asymmetry": 0.74}, "Si2": {"Vzz_1e21_V_per_m2": 0.42, "asymmetry": 0.66}}}, "structure": {"cell": {"a": 4.014, "b": 4, "c": 23.655}, "sites": [["Y", "2a", 0, 0, 0], ["Y", "4j", 0.5, 0, 0.1494], ["Cu", "4i", 0, 0, 0.2503], ["Cu", "4j", 0.5, 0, 0.4037], ["Si", "4i", 0, 0, 0.4498], ["Si", "4j", 0.5, 0, 0.3063]], "relaxed_in": "r²SCAN", "starting_structure": "a guess, made by putting other elements into a known structure and scaling its cell"}, "ground_state": {"method": "r²SCAN", "program": "dft", "energy_above_hull_meV_per_atom": 0, "magnetic_order": "none"}, "notes_on_the_results": {"notes": ["By Löwdin's projections, Cu1's d orbitals hold 9.68 electrons, and dxy + dx²−y² − (dxz + dyz)/2 − dz² is +0.02, with z along the axis of Vzz; Cu2's d orbitals hold 9.67 electrons, and dxy + dx²−y² − (dxz + dyz)/2 − dz² is −0.07, with z along the axis of Vzz. These counts move charge from anions to cations, so they compare only between sites with like neighbours, and to about 0.03 electron. A positive imbalance makes Vzz more positive, but uneven p orbitals, which aren't counted, often outweigh it.", "At Y1, Y2, Si1 and Si2, a coarser mesh of k-points may change the gradient by up to a quarter, or by 0.04 × 10²¹ V/m² where it is small."]}, "run_times": {"this_property": ["r²SCAN single point with electric field gradients, 2 runs (11 atoms): 10 s (560 k-points) and 16 s (1,024 k-points) on 16 vCPUs.", "r²SCAN single point (11 atoms, 560 k-points): 13 s on 16 vCPUs (AMD EPYC).", "Together these used 10 vCPU-minutes."]}}